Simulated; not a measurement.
{"formula": "Fr3GaO3", "space_group": "C2/m", "property": "electric field gradients and quadrupole couplings", "method": {"name": "r²SCAN+rVV10", "program": "dft", "known_error": "In our tests on 74 crystals, 83 quadrupole couplings of various elements lay typically 10% from the measured ones, and within 25% four times in five, though small ones can be far off."}, "notes": ["The gradients are for atoms at rest. Vzz is the tensor's principal value of largest size. A coupling is the size of eQVzz/h, for the isotope's tabulated quadrupole moment Q (Stone, IAEA, INDC(NDS)-0833, 2021). A site's number counts its element's sites in the structure's order.", "We haven't compared a gradient at Fr1, Fr2 and Fr3 with measurement, so the known error doesn't cover it.", "The values leave out spin–orbit coupling.", "The remaining notes are on the crystal's structure and ground state.", "Nearly all the compounds of Fr from which the hull is built are copies of like elements' compounds, so a missing competing phase is likelier than usual.", "The gap in r²SCAN+rVV10 is typically 20 to 30% too narrow, by our tests."], "structure": {"cell": {"a": 7.779, "b": 12.374, "c": 7.446, "beta": 106.86}, "sites": [["Fr", "4g", 0, 0.2063, 0], ["Fr", "4h", 0, 0.2565, 0.5], ["Fr", "4i", 0.3744, 0, 0.1681], ["Ga", "4i", 0.152, 0, 0.6542], ["O", "4i", 0.1038, 0, 0.3844], ["O", "8j", 0.2341, 0.3771, 0.2287]], "relaxed_in": "r²SCAN+rVV10", "starting_structure": "a guess, made by putting other elements into another crystal's structure, with its cell estimated from like compounds, by learned potentials and a fit to DFT's volumes"}, "values": {"sites": {"Fr1": {"Vzz_1e21_V_per_m2": 7.36, "asymmetry": 0.09}, "Fr2": {"Vzz_1e21_V_per_m2": 8.32, "asymmetry": 0.37}, "Fr3": {"Vzz_1e21_V_per_m2": -33.7, "asymmetry": 0.7}, "Ga": {"Vzz_1e21_V_per_m2": 8.34, "asymmetry": 0.17, "Vzz_axis": "at 89° to its shortest bond (to O)", "isotope": "69Ga", "quadrupole_coupling_size_MHz": 34.5, "highest_NQR_line_MHz": 17.3}, "O1": {"Vzz_1e21_V_per_m2": 5.25, "asymmetry": 0.63, "isotope": "17O", "quadrupole_coupling_size_MHz": 3.25, "highest_NQR_line_MHz": 0.914}, "O2": {"Vzz_1e21_V_per_m2": 6.35, "asymmetry": 0.37, "isotope": "17O", "quadrupole_coupling_size_MHz": 3.93, "highest_NQR_line_MHz": 1.15}}}, "ground_state": {"method": "r²SCAN+rVV10", "program": "dft", "energy_above_hull_meV_per_atom": 0, "magnetic_order": "none"}, "notes_on_the_results": {"notes": ["By Löwdin's projections, Ga's p orbital along the axis of Vzz holds 0.49 electrons, and the two across it 0.49 each on average. These counts move charge from anions to cations, so they compare only between sites with like neighbours, and to about 0.03 electron. In our tests an imbalance of under 0.2 electron followed the gradient poorly."]}, "run_times": {"this_property": ["r²SCAN+rVV10 single point with electric field gradients (14 atoms, 5×5×5 k-mesh): 22 s on 16 vCPUs (Intel Xeon).", "r²SCAN+rVV10 single point (14 atoms, 5×5×5 k-mesh): 22 s on 16 vCPUs (Intel Xeon).", "Together these used 12 vCPU-minutes."]}}